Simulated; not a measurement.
{"formula": "CaSnTeO6", "space_group": "P-31c", "property": "electric field gradients and quadrupole couplings", "method": {"name": "r²SCAN", "program": "dft", "known_error": "In our tests on 74 crystals, 83 quadrupole couplings of various elements lay typically 10% from the measured ones, and within 25% four times in five, though small ones can be far off."}, "notes": ["The gradients are for atoms at rest. Vzz is the tensor's principal value of largest size. A coupling is the size of eQVzz/h, for the isotope's tabulated quadrupole moment Q (Stone, IAEA, INDC(NDS)-0833, 2021).", "Spin–orbit coupling is left out, which can move the gradients at and beside Sn and Te. In our tests it moved some heavy elements' by next to nothing, and Bi's in Bi₂Se₃ by over half.", "The remaining notes are on the crystal's structure and ground state.", "The gap in r²SCAN is typically 20 to 30% too narrow, by our tests."], "caution": "Some of these results are doubtful; see the notes after them.", "structure": {"cell": {"a": 5.285, "c": 9.99}, "sites": [["Ca", "2b", 0, 0, 0], ["Sn", "2c", "1/3", "2/3", 0.25], ["Te", "2d", "2/3", "1/3", 0.25], ["O", "12i", 0.0191, 0.3767, 0.6413]], "relaxed_in": "r²SCAN", "starting_structure": "a calculated one from the Alexandria database"}, "values": {"sites": {"Ca": {"Vzz_1e21_V_per_m2": -0.66, "asymmetry": 0.0, "isotope": "43Ca", "quadrupole_coupling_size_MHz": 0.652, "highest_NQR_line_MHz": 0.14}, "Sn": {"Vzz_1e21_V_per_m2": 6.7, "asymmetry": 0.0}, "Te": {"Vzz_1e21_V_per_m2": 3.35, "asymmetry": 0.0}, "O": {"Vzz_1e21_V_per_m2": 10.2, "asymmetry": 0.87, "Vzz_axis": "at 16° to its shortest bond (to Te)", "isotope": "17O", "quadrupole_coupling_size_MHz": 6.3, "highest_NQR_line_MHz": 1.7}}}, "ground_state": {"method": "r²SCAN", "program": "dft", "energy_above_hull_meV_per_atom": 0, "magnetic_order": "none"}, "notes_on_the_results": {"notes": ["By Löwdin's projections, O's p orbital along the axis of Vzz holds 1.51 electrons, and the two across it 1.78 each on average. These counts move charge from anions to cations, so they compare only between sites with like neighbours, and to about 0.03 electron. In our tests such counts followed large changes of a gradient, but not always those of about 10%.", "Where the asymmetry is near 1, Vzz's sign and axis say little."]}, "run_times": {"this_property": ["r²SCAN single point with electric field gradients (18 atoms, 196 k-points): 12 s on 4 vCPUs (AMD EPYC).", "r²SCAN single point (18 atoms, 196 k-points): 18 s on 4 vCPUs (AMD EPYC).", "Together these used 2.0 vCPU-minutes."]}}